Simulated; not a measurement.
{"formula": "MoFe2P12", "space_group": "Pbcn", "property": "electric field gradients and quadrupole couplings", "method": {"name": "r²SCAN", "program": "dft", "known_error": "In our tests on 74 crystals, 83 quadrupole couplings of various elements lay typically 10% from the measured ones, and within 25% four times in five, though small ones can be far off."}, "notes": ["The gradients are for atoms at rest. Vzz is the tensor's principal value of largest size. A coupling is the size of eQVzz/h, for the isotope's tabulated quadrupole moment Q (Stone, IAEA, INDC(NDS)-0833, 2021). A site's number counts its element's sites in the structure's order.", "The remaining notes are on the crystal's structure and ground state.", "r²SCAN puts the magnetic metals Cr, Fe and Co too low in energy beside many of their compounds, so one that has been made can seem unstable, most of all where that element is among its competing phases."], "caution": "Some of these results are doubtful; see the notes after them.", "values": {"sites": {"Mo": {"Vzz_1e21_V_per_m2": -6.71, "asymmetry": 0.68, "Vzz_axis": "at 62° to its shortest bond (to P)", "isotope": "95Mo", "quadrupole_coupling_size_MHz": 3.57, "highest_NQR_line_MHz": 0.995}, "Fe": {"Vzz_1e21_V_per_m2": 2.87, "asymmetry": 0.13}, "P1": {"Vzz_1e21_V_per_m2": -6.93, "asymmetry": 0.86}, "P2": {"Vzz_1e21_V_per_m2": -7.28, "asymmetry": 0.6}, "P3": {"Vzz_1e21_V_per_m2": -5.65, "asymmetry": 0.53}, "P4": {"Vzz_1e21_V_per_m2": -5.29, "asymmetry": 0.39}, "P5": {"Vzz_1e21_V_per_m2": -7.27, "asymmetry": 0.34}, "P6": {"Vzz_1e21_V_per_m2": -9.57, "asymmetry": 0.68}}}, "structure": {"cell": {"a": 13.734, "b": 5.676, "c": 11.102}, "sites": [["Mo", "4c", 0, 0.1001, 0.25], ["Fe", "8d", 0.1505, 0.3961, 0.5417], ["P", "8d", 0.0081, 0.2461, 0.6012], ["P", "8d", 0.0872, 0.4381, 0.3559], ["P", "8d", 0.0917, 0.235, 0.0609], ["P", "8d", 0.1686, 0.016, 0.8044], ["P", "8d", 0.1893, 0.3807, 0.7295], ["P", "8d", 0.2025, 0.0315, 0.5002]], "relaxed_in": "r²SCAN", "starting_structure": "a measured one from the Crystallography Open Database"}, "ground_state": {"method": "r²SCAN", "program": "dft", "energy_above_hull_meV_per_atom": 3, "magnetic_order": "none"}, "notes_on_the_results": {"notes": ["By Löwdin's projections, Mo's d orbitals hold 5.49 electrons, and dxy + dx²−y² − (dxz + dyz)/2 − dz² is −0.35, with z along the axis of Vzz. These counts move charge from anions to cations, so they compare only between sites with like neighbours, and to about 0.03 electron. A positive imbalance makes Vzz more positive, but uneven p orbitals, which aren't counted, often outweigh it.", "Where the asymmetry is near 1, Vzz's sign and axis say little.", "The remaining notes are on the crystal's structure and ground state.", "In r²SCAN, a gap as narrow as this crystal's is often half the real one, or less."]}, "run_times": {"this_property": ["r²SCAN single point with electric field gradients (60 atoms, 60 k-points): 42 s on 16 vCPUs (AMD EPYC).", "r²SCAN single point (60 atoms, 60 k-points): 66 s on 16 vCPUs (AMD EPYC).", "Together these used 29 vCPU-minutes."]}}